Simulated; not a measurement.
{"formula": "CuAu2Zn", "space_group": "P4/mmm", "property": "electric field gradients and quadrupole couplings", "method": {"name": "r²SCAN", "program": "dft", "known_error": "These runs use's own PAW data, which differ from the ground state's."}, "notes": ["The gradients are for atoms at rest. Vzz is the tensor's principal value of largest size. A coupling is the size of eQVzz/h, for the isotope's tabulated quadrupole moment Q (Stone, IAEA, INDC(NDS)-0833, 2021).", "Spin–orbit coupling is left out, which can move the gradients at and beside Au. In our tests it moved some heavy elements' by next to nothing, and Bi's in Bi₂Se₃ by over half."], "caution": "Some of these results are doubtful; see the notes after them.", "values": {"sites": {"Cu": {"Vzz_1e21_V_per_m2": 0.73, "asymmetry": 0.0, "isotope": "63Cu", "quadrupole_coupling_size_MHz": 3.86, "highest_NQR_line_MHz": 1.93}, "Au": {"Vzz_1e21_V_per_m2": -3.03, "asymmetry": 0.0, "Vzz_axis": "along c (towards a neighbouring Au)", "isotope": "197Au", "quadrupole_coupling_size_MHz": 40.0, "highest_NQR_line_MHz": 20.0}, "Zn": {"Vzz_1e21_V_per_m2": -0.55, "asymmetry": 0.0, "isotope": "67Zn", "quadrupole_coupling_size_MHz": 1.63, "highest_NQR_line_MHz": 0.489}}}, "structure": {"cell": {"a": 3.157, "c": 6.034}, "sites": [["Cu", "1a", 0, 0, 0], ["Au", "2h", 0.5, 0.5, 0.2465], ["Zn", "1b", 0, 0, 0.5]], "relaxed_in": "r²SCAN", "starting_structure": "a calculated one from the Open Quantum Materials Database"}, "ground_state": {"method": "r²SCAN", "program": "dft", "energy_above_hull_meV_per_atom": 8, "magnetic_order": "none"}, "notes_on_the_results": {"notes": ["At Au, a coarser mesh of k-points changes the gradient by 6%.", "By Löwdin's projections in the DFT code, Au's d orbitals hold 9.78 electrons, and dxy + dx²−y² − (dxz + dyz)/2 − dz² is 0.00, with z along the axis of Vzz. These counts move charge from anions to cations, so they compare only between sites with like neighbours, and to about 0.03 electron. A positive imbalance makes Vzz more positive, but uneven p orbitals, which aren't counted, often outweigh it.", "The gradient at Au is less sure than the known error says. Those of linear gold(I) were 11 to 38% too small, and those of square-planar gold(III) up to 1.9 mm/s off, most of all where the measured one is near zero.", "At Cu and Zn, a coarser mesh of k-points may change the gradient by up to a quarter, or by 0.04 × 10²¹ V/m² where it is small.", "The remaining notes are on the crystal's structure and ground state.", "The crystal's relaxation moved far from the starting structure.", "The crystal lies 8 meV per atom above another structure of this formula, one from the Materials Project in space group Fm-3m."]}, "run_times": {"this_property": ["r²SCAN single point with electric field gradients (4 atoms, 16,250 k-points): 71 s on 4 vCPUs (Intel Xeon).", "r²SCAN single point with electric field gradients on a coarser k-mesh as a check (4 atoms, 6,498 k-points): 16 s on 4 vCPUs (Intel Xeon).", "r²SCAN single point (4 atoms, 3,388 k-points): 30 s on 4 vCPUs (Intel Xeon).", "Together these used 7.8 vCPU-minutes."]}}